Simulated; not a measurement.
{"material": "amorphous SiO₂/largely crystalline HfO₂ with an oxide layer of 75% Ti and 25% Ho", "family": "dipole layers between amorphous silica and largely crystalline hafnia", "design": {"dopant": "Ho", "codopant": "Ti", "share": 75}, "added_cations_1e14_per_cm2": {"Ho": 1.81, "Ti": 5.44}, "method": "Learned potentials made this structure. NEP89 quenched the two films, and PET-MAD relaxed them, and then, with every mass set to 25 u, melted the middle of the stack at 5000 K, held it at 3200 K for 4.5 ps, cooled it to 1400 K in 9 ps and then to 100 K, and relaxed it. r²SCAN in our DFT code at 500 eV (PAW, Γ point, dipole correction) then relaxed it for up to 12 steps, towards 0.12 eV/Å. Atoms tagged 0 stayed where the potentials put them, and those tagged 2 moved as one body. The undoped stacks' and crystalline oxides' values were calculated beforehand in our DFT code, with the same PAW files. A threshold shift is the vacuum step of a blank, which is the same stack with a layer of HfO₂, less this stack's. The learned potential is poor for open 4f shells, so it melted Y in place of Ho, and only the DFT relaxation tells the two apart. There Ho is trivalent, with its 4f electrons held in the core, so their levels are left out of the gap.", "check_against_measurements": "This method missed its check: for six elements, differences between mean shifts were 0.32 V off, where 0.25 was allowed and predicting no change gives 0.44. That supports a large change's direction, and not its size. The other quantities are unchecked. No measured shift was compared for Ho. Measured with Ti alone, in other stacks: about +0.25 V for 1 nm of its oxide (Maeng et al., Applied Physics Letters 96, 082905, 2010).", "limits": "There is no silicon channel, gate metal or fixed charge, and the layer was put at the interface by hand. The potentials have no explicit long-range electrostatics. PET-MAD's energies favour large dipoles more than r²SCAN's do, so it probably exaggerates differences between layers. The slab's free faces can set its gap. The melt's height is fixed by an assumed volume for each oxide, which the added thickness mostly repeats.", "note": "This is one small glass. Its step scatters from glass to glass by 0.6 to 1.2 V, depending on the layer, so only the mean of many is a prediction. A state's shares are as our DFT code divides it among the atoms, and another division would give other shares.", "caution": "Some of these results are doubtful; see the notes after them.", "zero_of_the_shifts": "The blank only adds HfO₂ to HfO₂, which should shift nothing, yet its vacuum step lies 0.26 ± 0.05 V from that of the stack with no layer, for an unknown cause. So the zero of these shifts is unsure by about that much, and those from the blank were mostly more negative than the measured ones. This layer's mean shift is negative from the blank and positive from the stack with no layer, so the calculation doesn't show which way it moves a threshold.", "threshold_shift_of_all_cells_V": {"mean": -0.212, "standard_error": 0.063, "cells": 127, "mean_from_the_stack_with_no_layer": 0.057}, "r2SCAN": {"vacuum_step_hafnia_less_silica_eV": -0.818, "slab_gap_eV": 2.569, "highest_filled_state_shares": {"O": 0.95, "Si": 0.0, "Hf": 0.05, "Ti": 0.0, "Ho": 0.0}, "lowest_empty_state_shares": {"O": 0.21, "Si": 0.01, "Hf": 0.02, "Ti": 0.75, "Ho": 0.0}, "threshold_shift_V": -0.741, "largest_force_left_eV_per_angstrom": 0.525, "dopants": {"Ho": {"effective_coordination_number": 4.67, "oxygen_bond_angstrom": 2.221, "share_of_its_oxygens_on_Si": 0.55, "share_of_its_oxygens_on_Hf": 0.73}, "Ti": {"effective_coordination_number": 4.66, "oxygen_bond_angstrom": 1.897, "share_of_its_oxygens_on_Si": 0.38, "share_of_its_oxygens_on_Hf": 0.65}}, "Si_O_Si_bridges": 38, "oxygens_on_one_Si": 20, "O_O_bonds": 0}, "structure_from_the_learned_potentials": {"cell_angstrom": [10.5, 10.5, 29.0], "elements": "O O Si O O O O Si Si O O Si O O O Si O O Si Si Si O O Si O O O Si O O Si Si O O O O O Si Si O O O Si Si O O Si O O Si O O O O O O O O O Si O Si Si O O O O Si Si O O Si O Hf O Hf O Hf Hf O O Hf Hf O O O O Hf O O O O O O O Hf O Hf O Hf O Hf O O Hf O O Hf O O O Hf O Hf O O O O O Hf O O O Hf O O O O Hf Hf O Hf Hf Hf O O O Hf O O O O O Hf O Ti O O Ho O Ti Ti O Ti O O O Ti Ho Ti O O O O O O O", "tags": "01110100010100111001001000001100110001001010111011101010000110101111011111221112112122221122211211111212211122222222111112111212122112122221122211111111111111111111111", "positions_angstrom": [[2.293, 9.936, 7.23], [6.947, 0.274, 10.736], [2.965, 6.664, 11.927], [2.961, 5.384, 10.94], [10.026, 10.475, 7.435], [0.718, 3.853, 13.676], [7.614, 9.796, 6.126], [3.198, 8.731, 6.636], [0.568, 2.601, 8.703], [0.678, 8.21, 17.671], [9.346, 1.275, 5.338], [3.892, 1.528, 11.29], [1.461, 1.271, 8.711], [9.196, 4.045, 5.47], [7.932, 2.732, 11.46], [7.136, 6.177, 9.589], [4.405, 6.84, 12.701], [6.15, 9.936, 8.282], [1.002, 10.329, 8.13], [10.028, 4.707, 12.988], [3.392, 6.002, 7.512], [3.493, 7.612, 7.788], [5.967, 6.331, 10.741], [0.441, 7.893, 5.835], [5.853, 1.203, 6.32], [0.282, 7.858, 7.477], [1.754, 5.787, 7.578], [6.083, 5.442, 6.777], [8.086, 7.442, 9.818], [4.41, 0.491, 10.162], [0.398, 6.431, 8.287], [9.341, 2.633, 6.259], [6.482, 8.358, 12.658], [3.738, 2.962, 10.59], [2.081, 8.043, 5.563], [0.166, 2.857, 7.161], [4.703, 9.292, 6.154], [3.029, 4.217, 9.819], [6.062, 10.117, 6.665], [10.09, 9.16, 5.254], [3.71, 1.965, 15.051], [6.029, 2.026, 8.781], [9.506, 4.58, 17.855], [9.2, 10.286, 6.03], [0.915, 9.431, 9.481], [1.553, 3.737, 9.348], [3.797, 1.034, 13.733], [9.614, 5.577, 7.692], [9.699, 2.662, 9.558], [6.266, 3.715, 15.156], [7.877, 4.722, 9.727], [6.267, 6.156, 8.22], [3.187, 6.383, 18.063], [4.55, 5.86, 6.311], [2.738, 1.17, 12.434], [10.116, 6.56, 5.323], [7.469, 5.895, 6.004], [5.995, 3.833, 6.781], [8.076, 2.392, 7.239], [5.922, 0.539, 9.492], [2.497, 7.976, 11.083], [9.087, 5.544, 6.115], [8.805, 3.647, 10.494], [3.85, 4.76, 8.482], [0.759, 1.406, 14.81], [9.475, 6.15, 17.411], [5.021, 1.389, 12.56], [0.96, 8.234, 10.568], [6.465, 2.39, 7.263], [9.869, 4.448, 11.43], [0.531, 6.798, 9.832], [5.973, 6.834, 12.26], [6.07, 4.432, 20.047], [8.626, 1.14, 19.811], [4.615, 0.459, 21.736], [8.107, 1.721, 23.315], [3.87, 10.03, 14.359], [1.691, 3.138, 19.131], [1.226, 0.104, 19.549], [6.353, 2.872, 23.744], [8.032, 8.48, 18.059], [4.496, 0.516, 19.599], [9.853, 4.306, 22.213], [9.814, 6.299, 13.254], [4.614, 5.708, 21.731], [9.86, 0.43, 23.69], [1.103, 0.464, 21.732], [4.609, 6.968, 23.313], [9.179, 9.937, 16.039], [1.295, 6.26, 15.724], [9.862, 8.121, 23.742], [8.11, 8.437, 21.929], [4.612, 8.435, 21.924], [6.172, 9.591, 19.936], [4.966, 4.47, 17.8], [4.608, 1.721, 23.316], [8.74, 1.691, 14.712], [4.531, 5.595, 19.54], [6.525, 3.053, 13.766], [5.164, 6.217, 16.434], [5.685, 6.991, 18.323], [1.104, 1.721, 23.314], [6.563, 7.198, 15.287], [1.104, 3.188, 21.923], [1.106, 6.972, 23.309], [2.891, 9.639, 20.134], [9.78, 10.0, 19.999], [7.513, 0.707, 16.093], [6.363, 0.43, 23.687], [4.606, 3.182, 21.921], [2.856, 5.679, 23.675], [9.86, 9.558, 22.216], [8.102, 5.714, 21.732], [2.855, 4.302, 22.21], [8.104, 3.187, 21.925], [1.098, 5.712, 21.729], [2.709, 1.631, 19.866], [10.47, 1.997, 19.538], [6.336, 9.605, 16.475], [7.233, 1.449, 12.735], [2.938, 4.429, 20.042], [2.857, 8.119, 23.741], [4.167, 7.812, 15.774], [1.279, 6.316, 17.656], [7.133, 4.943, 15.824], [6.357, 5.679, 23.688], [6.366, 2.554, 16.326], [6.357, 8.12, 23.746], [5.636, 8.911, 14.635], [6.362, 9.554, 22.218], [8.115, 0.463, 21.734], [10.108, 10.42, 14.313], [6.448, 3.077, 18.536], [6.355, 4.306, 22.215], [4.621, 1.931, 18.026], [9.854, 2.872, 23.742], [2.857, 0.429, 23.683], [8.108, 6.968, 23.317], [2.856, 2.87, 23.74], [9.223, 7.483, 15.205], [8.296, 3.898, 18.62], [1.109, 8.438, 21.919], [9.853, 5.68, 23.685], [2.86, 9.554, 22.216], [1.916, 6.548, 13.141], [6.123, 8.807, 18.291], [1.667, 0.321, 17.678], [7.93, 1.223, 17.976], [2.684, 9.452, 16.437], [1.032, 8.962, 14.688], [10.216, 2.916, 14.97], [3.985, 2.976, 16.633], [4.747, 4.407, 15.348], [8.076, 6.068, 14.551], [6.579, 0.174, 14.29], [7.014, 5.898, 13.084], [8.893, 4.268, 14.118], [9.358, 8.148, 16.991], [8.305, 9.005, 11.25], [0.682, 7.176, 14.294], [4.433, 9.666, 18.043], [0.376, 4.761, 18.814], [2.384, 3.422, 17.277], [10.026, 3.621, 16.637], [6.446, 1.717, 19.951], [10.423, 8.596, 11.734], [8.838, 0.08, 12.761]]}, "structure_after_r2SCAN": {"cell_angstrom": [10.5, 10.5, 29.0], "elements": "O O Si O O O O Si Si O O Si O O O Si O O Si Si Si O O Si O O O Si O O Si Si O O O O O Si Si O O O Si Si O O Si O O Si O O O O O O O O O Si O Si Si O O O O Si Si O O Si O Hf O Hf O Hf Hf O O Hf Hf O O O O Hf O O O O O O O Hf O Hf O Hf O Hf O O Hf O O Hf O O O Hf O Hf O O O O O Hf O O O Hf O O O O Hf Hf O Hf Hf Hf O O O Hf O O O O O Hf O Ti O O Ho O Ti Ti O Ti O O O Ti Ho Ti O O O O O O O", "tags": "01110100010100111001001000001100110001001010111011101010000110101111011111221112112122221122211211111212211122222222111112111212122112122221122211111111111111111111111", "positions_angstrom": [[2.293, 9.936, 7.23], [6.7, 0.206, 10.71], [2.809, 6.588, 12.01], [2.871, 5.381, 10.94], [10.026, 10.475, 7.435], [0.321, 3.479, 13.713], [7.614, 9.796, 6.126], [3.198, 8.731, 6.636], [0.568, 2.601, 8.703], [-0.628, 8.102, 17.893], [9.346, 1.275, 5.338], [3.621, 1.465, 10.978], [1.461, 1.271, 8.711], [9.196, 4.045, 5.47], [7.907, 2.499, 11.411], [7.051, 5.95, 9.615], [4.313, 6.782, 12.696], [6.15, 9.936, 8.282], [1.002, 10.329, 8.13], [9.732, 4.494, 13.084], [3.392, 6.002, 7.512], [3.493, 7.612, 7.788], [5.798, 5.993, 10.689], [0.441, 7.893, 5.835], [5.853, 1.203, 6.32], [0.282, 7.858, 7.477], [1.754, 5.787, 7.578], [6.083, 5.442, 6.777], [8.003, 7.168, 9.963], [4.211, 0.463, 9.858], [0.398, 6.431, 8.287], [9.341, 2.633, 6.259], [6.31, 8.235, 12.371], [3.681, 2.961, 10.439], [2.081, 8.043, 5.563], [0.166, 2.857, 7.161], [4.703, 9.292, 6.154], [2.97, 4.256, 9.784], [6.062, 10.117, 6.665], [10.09, 9.16, 5.254], [2.994, 1.517, 14.68], [6.029, 2.026, 8.781], [8.551, 4.404, 17.44], [9.2, 10.286, 6.03], [0.936, 9.41, 9.474], [1.493, 3.786, 9.316], [3.314, 0.79, 13.272], [9.614, 5.577, 7.692], [9.718, 2.598, 9.578], [5.588, 3.582, 14.747], [7.76, 4.481, 9.631], [6.267, 6.156, 8.22], [2.027, 6.682, 18.621], [4.55, 5.86, 6.311], [2.348, 1.054, 11.936], [10.116, 6.56, 5.323], [7.469, 5.895, 6.004], [5.995, 3.833, 6.781], [8.076, 2.392, 7.239], [5.79, 0.54, 9.421], [2.312, 7.939, 11.261], [9.087, 5.544, 6.115], [8.725, 3.499, 10.49], [3.85, 4.76, 8.482], [0.135, 0.984, 14.737], [8.497, 5.861, 16.656], [4.629, 1.267, 12.314], [0.84, 8.226, 10.581], [6.465, 2.39, 7.263], [9.623, 4.42, 11.492], [0.514, 6.778, 9.825], [5.869, 6.684, 12.129], [5.039, 4.18, 19.632], [7.632, 0.969, 19.484], [3.525, 0.155, 21.273], [7.017, 1.417, 22.852], [3.412, 9.751, 13.715], [0.594, 2.902, 18.504], [0.172, -0.204, 19.008], [5.263, 2.568, 23.281], [6.924, 8.177, 17.8], [3.443, 0.363, 19.19], [8.763, 4.003, 21.75], [9.698, 6.078, 13.463], [3.524, 5.405, 21.268], [8.77, 0.127, 23.226], [0.013, 0.16, 21.269], [3.519, 6.665, 22.849], [8.322, 9.867, 16.129], [0.825, 6.302, 15.997], [8.772, 7.818, 23.279], [7.02, 8.133, 21.466], [3.521, 8.132, 21.461], [5.085, 9.335, 19.532], [3.923, 4.351, 17.296], [3.517, 1.417, 22.852], [8.123, 1.499, 14.569], [3.464, 5.373, 19.137], [6.099, 2.991, 13.4], [4.625, 6.034, 15.953], [4.628, 6.745, 17.887], [0.014, 1.418, 22.851], [6.201, 7.161, 15.161], [0.014, 2.884, 21.459], [0.016, 6.668, 22.846], [1.834, 9.446, 19.69], [8.683, 9.809, 19.554], [6.68, 0.614, 15.83], [5.273, 0.127, 23.224], [3.516, 2.879, 21.457], [1.766, 5.375, 23.211], [8.769, 9.255, 21.753], [7.012, 5.411, 21.269], [1.765, 3.998, 21.747], [7.014, 2.884, 21.461], [0.008, 5.408, 21.266], [1.612, 1.4, 19.239], [9.45, 1.763, 19.08], [5.414, 9.575, 16.147], [6.92, 1.299, 12.589], [1.882, 4.1, 19.503], [1.767, 7.815, 23.277], [3.667, 7.656, 15.367], [0.337, 6.402, 17.881], [6.377, 4.803, 15.488], [5.267, 5.375, 23.225], [5.526, 2.409, 15.901], [5.267, 7.817, 23.283], [5.131, 8.7, 14.256], [5.272, 9.25, 21.755], [7.025, 0.16, 21.27], [9.439, 9.952, 14.423], [5.434, 2.873, 18.159], [5.265, 4.002, 21.752], [3.654, 1.769, 17.516], [8.764, 2.569, 23.279], [1.767, 0.126, 23.22], [7.018, 6.665, 22.853], [1.766, 2.567, 23.277], [8.756, 7.72, 14.915], [7.245, 3.84, 18.142], [0.019, 8.135, 21.455], [8.763, 5.376, 23.221], [1.77, 9.251, 21.752], [1.846, 6.32, 13.278], [5.05, 8.587, 17.898], [0.702, -0.044, 17.149], [6.875, 1.19, 17.711], [2.236, 9.86, 15.859], [0.681, 8.816, 14.587], [9.696, 2.541, 14.909], [3.14, 2.877, 16.142], [4.046, 4.226, 14.816], [7.812, 5.996, 14.599], [6.064, -0.029, 13.974], [6.922, 5.844, 13.018], [8.523, 4.118, 14.143], [8.343, 8.062, 16.812], [8.106, 8.946, 11.097], [0.547, 7.01, 14.361], [3.441, 9.543, 17.636], [-0.701, 4.699, 18.523], [1.478, 3.124, 16.688], [9.306, 3.207, 16.599], [5.282, 1.495, 19.559], [10.182, 8.538, 11.625], [8.451, -0.19, 12.759]]}, "notes_on_the_results": {"known_limit": "Where our DFT code holds a lanthanide's 4f shell in the core, it uses pslibrary's PAW files with an added f projector. That projector was set by agreement with VASP, so a repeat in VASP isn't wholly independent. "}, "run_times": ["melt and quench of 2 cells with the learned potential PET-MAD, 64 runs (167 atoms): 1,998 to 6,622 s each on 4 vCPUs (AMD EPYC, Intel Xeon).", "r²SCAN relaxation in our DFT code, 128 runs (167 atoms): 124 to 1,223 s each on 16 vCPUs (AMD EPYC, Intel Xeon).", "HSE06 single point in our DFT code, 4 runs (167 atoms): 518 to 1,206 s each on 16 vCPUs (AMD EPYC, Intel Xeon)."]}